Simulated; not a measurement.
{"formula": "YPt2B2C", "space_group": "I4/mmm", "property": "orbital make-up of the electronic states", "method": {"name": "r²SCAN, with Löwdin's projections of the states", "program": "our DFT code", "known_error": "In our tests on 61 crystals, our DFT code and VASP agreed within 0.05 eV on a centre and 1 point on a share nine times in ten, but another choice of orbitals often changes a share by 10 to 60% of itself, and typically moves a centre by 0.1 eV, or by 0.3 for an early metal's d and 0.7 for a metal's p."}, "notes": ["Our DFT code projects the states on free atoms' orbitals, made orthogonal by Löwdin's method, and our own script averages over energy, so counts and shares are approximate.", "A shell's centre is the mean energy of the middle 80% of its filled states, over all its element's atoms, and its marks are the means around their 10% and 90% points. Its count includes its share of the bonds, so a formally empty shell has one too.", "Energies are from the Fermi level, and states are counted down to −12 eV, or −17 for Y 4d, B 2p and C 2p. A shell may have gaps between its marks, so its centre is a mean and needn't be a level. Weight in a distant band can pull a mark far out, and the centre too.", "Densities of states are of both spins, and are converged to about 5%, except beside narrow peaks and in dips. Those at the Fermi level are averaged over about 0.1 eV, so beside a steep edge they take in its tail.", "The rest of the states lies in shells that aren't named, such as most elements' outer s, or in no orbital, as between the atoms. Most metals' empty p shells aren't projected on, so their neighbours' counts and shares take in part of that weight.", "The d shell of Y is wide enough to take in part of the neighbours' states, so its weight in the filled states and at the Fermi level can be too high.", "These states are calculated without spin–orbit coupling, which would split Pt 5d."], "values": {"filled_shells": {"Y 4d": {"electrons_per_atom": 1.8, "centre_eV": -3.77, "lower_mark_eV": -10.6, "upper_mark_eV": -0.4}, "Pt 5d": {"electrons_per_atom": 8.8, "centre_eV": -4.65, "lower_mark_eV": -7.5, "upper_mark_eV": -2.3}, "B 2p": {"electrons_per_atom": 2.5, "centre_eV": -5.88, "lower_mark_eV": -10.0, "upper_mark_eV": -2.1}, "C 2p": {"electrons_per_atom": 3.4, "centre_eV": -4.83, "lower_mark_eV": -9.8, "upper_mark_eV": -1.7}}, "states_at_the_fermi_level_per_eV_per_atom": 0.37, "mean_states_per_eV_per_atom_in_ranges_from_the_fermi_level": {"−1.5 to 0 eV": 0.21, "−0.3 to 0 eV": 0.34, "0 to 0.3 eV": 0.3, "0 to 1.5 eV": 0.32}, "shares_at_the_fermi_level_percent": {"Y 4d": 27, "Pt 5d": 26, "B 2p": 18, "C 2p": 6, "the rest": 22}, "states_at_the_fermi_level_per_eV_per_atom_of_its_element": {"Y 4d": 0.61, "Pt 5d": 0.29, "B 2p": 0.2, "C 2p": 0.14}}, "structure": {"cell": {"a": 3.776, "c": 10.809}, "sites": [["Y", "2a", 0, 0, 0], ["Pt", "4d", 0, 0.5, 0.25], ["B", "4e", 0, 0, 0.3637], ["C", "2b", 0, 0, 0.5]], "relaxed_in": "r²SCAN", "starting_structure": "a calculated one from the Materials Cloud three-dimensional crystals database, as copied in the data set Massive Atomic Diversity"}, "ground_state": {"method": "r²SCAN", "program": "our DFT code", "energy_above_hull_meV_per_atom": 62, "magnetic_order": "none"}, "notes_on_the_results": {"notes": ["Within 1.5 eV of the Fermi level the density of states, per eV and atom and averaged over about 0.1 eV, is highest (0.44) at +0.80 eV. Within 1.5 eV of the Fermi level it is lowest (0.14) at −0.60 eV."]}, "run_times": {"this_property": ["Our DFT code, r²SCAN single point with density of states (6 atoms, 10×10×10 k-mesh, 18×18×18 k-mesh for the density of states): 11 s on 16 vCPUs (Intel Xeon)."]}}